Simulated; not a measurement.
{"formula": "C15H20Cl2N2Ru", "space_group": "P-1", "property": "refractive index and optical absorption", "method": {"name": "r²SCAN+rVV10 by independent particles, moved to HSE06's gap, without excitons, local fields, phonons or spin–orbit coupling", "program": "dft", "known_error": "In our tests on three crystals of molecules or rare-gas atoms the refractive index was 6 to 9% too high, partly because their relaxed cells are denser than the measured ones."}, "notes": ["If this gap lies between the filled and the empty d levels of Ru, excitations within that shell can absorb light far below it.", "The onsets rest on HSE06's gap, which is too narrow in such crystals, and leave out excitons, which lower a real edge and so take back much of that error, or reverse it. In our two tests, that gap lay 0.3 and 0.4 eV above the measured edge of absorption.", "Coordinates of k are in the reciprocal axes of the conventional cell.", "The remaining notes are on the crystal's structure and ground state.", "In a crystal of molecules, the gap in r²SCAN+rVV10 was typically 35 to 45% narrower than by G₀W₀ in our tests."], "structure": {"cell": {"a": 8.268, "b": 8.56, "c": 10.693, "alpha": 76.64, "beta": 87.49, "gamma": 84.48}, "sites": [["N", "2i", 0.1843, 0.0919, 0.2009], ["N", "2i", 0.1872, 0.9731, 0.045], ["H", "2i", 0.0908, 0.0837, 0.3864], ["H", "2i", 0.1007, 0.5706, 0.6066], ["H", "2i", 0.1408, 0.9128, 0.8753], ["H", "2i", 0.1432, 0.7517, 0.0144], ["H", "2i", 0.1438, 0.8671, 0.5603], ["H", "2i", 0.1826, 0.3362, 0.0921], ["H", "2i", 0.1863, 0.1823, 0.8884], ["H", "2i", 0.1966, 0.2532, 0.3154], ["H", "2i", 0.1849, 0.5691, 0.8985], ["H", "2i", 0.2543, 0.3981, 0.4793], ["H", "2i", 0.3321, 0.4702, 0.8149], ["H", "2i", 0.3435, 0.7719, 0.747], ["H", "2i", 0.3609, 0.0739, 0.4832], ["H", "2i", 0.3664, 0.4794, 0.9751], ["H", "2i", 0.4406, 0.7463, 0.0245], ["H", "2i", 0.4435, 0.9192, 0.8981], ["H", "2i", 0.4574, 0.0663, 0.3332], ["H", "2i", 0.4566, 0.5164, 0.3086], ["H", "2i", 0.4816, 0.1985, 0.7217], ["H", "2i", 0.4737, 0.324, 0.183], ["Ru", "2i", 0.1747, 0.744, 0.3264], ["C", "2i", 0.1818, 0.9432, 0.1754], ["C", "2i", 0.1884, 0.2108, 0.0895], ["C", "2i", 0.1909, 0.1358, 0.9911], ["C", "2i", 0.1971, 0.123, 0.328], ["C", "2i", 0.1946, 0.6192, 0.5383], ["C", "2i", 0.2036, 0.8561, 0.9645], ["C", "2i", 0.2192, 0.7871, 0.5121], ["C", "2i", 0.2824, 0.5219, 0.467], ["C", "2i", 0.3158, 0.5473, 0.8838], ["C", "2i", 0.34, 0.8549, 0.4234], ["C", "2i", 0.3507, 0.0341, 0.394], ["C", "2i", 0.3811, 0.8097, 0.935], ["C", "2i", 0.3968, 0.7034, 0.8376], ["C", "2i", 0.3968, 0.5897, 0.3699], ["C", "2i", 0.4309, 0.7521, 0.352], ["Cl", "2i", 0.0805, 0.5659, 0.2032], ["Cl", "2i", 0.1122, 0.1582, 0.6513]], "relaxed_in": "r²SCAN+rVV10", "starting_structure": "a measured one from the Crystallography Open Database"}, "values": {"refractive_index_at_long_wavelengths": 1.8, "electronic_permittivity": 3.23, "refractive_index_at_589_nm": 1.84, "refractive_index_at_589_nm_by_polarisation": {"at 22° from a": 1.78, "at 6° from b": 1.84, "at 27° from c": 1.88}, "birefringence_at_long_wavelengths": 0.095, "birefringence_at_589_nm": 0.109, "abbe_number": 29, "onset_of_direct_absorption_at_1_per_μm_eV": 3.79, "onset_above_band_gap_eV": 0.19, "onset_of_direct_absorption_at_10_per_μm_eV": 4.79, "direct_absorption_at_589_nm_per_μm": 0, "efficiency_of_an_ideal_solar_cell_0.5_μm_thick_by_direct_absorption_percent": 0.5}, "ground_state": {"method": "r²SCAN+rVV10", "program": "dft", "energy_above_hull_meV_per_atom": 178, "magnetic_order": "none"}, "notes_on_the_results": {"notes": ["Every transition is moved up by 1.11 eV, which makes the least direct gap 3.63 eV, as in HSE06. The band gap in HSE06 is 3.59 eV, and without phonons nothing is absorbed between the two.", "The transition across r²SCAN+rVV10's least direct gap, at the zone-boundary point k = (0, 0.5, 0), is weak: its Kane energy 2|p|²/m is 0.03 eV, as a mean over polarisations. The first transition at that point whose mean Kane energy is 1 eV or more lies 2.25 eV higher.", "Some polarisation reaches 1 per μm at 3.65 eV, and at 3.92 eV all of them do, a spread of 0.28 eV. The first polarisation lies at 43° from b and the last at 37° from a, 86° apart. In between, the strongest absorption falls back to 1.3 per μm, at 3.76 eV.", "Up to 11 eV, the mean ε₂, smoothed by 0.1 eV, has 5 peaks, of which the lowest in energy and the most prominent are 0.42 at 4.0 eV, 1.8 at 5.9 eV, 3.1 at 6.7 eV and 3.8 at 7.9 eV."]}, "run_times": {"this_property": ["HSE06 single point with band energies (80 atoms, 12 k-points, bands at 7 k-points): 27 s on 32 vCPUs (AMD EPYC).", "r²SCAN+rVV10 single point with independent-particle optics (80 atoms, 32 k-points, 314 bands, k·p interpolation between the k-points): 48 s on 16 vCPUs (AMD EPYC).", "r²SCAN+rVV10 single point with independent-particle optics (80 atoms, 32 k-points, 1 k-point for the optics, 119 empty bands): 52 s on 16 vCPUs (Intel Xeon).", "Together these used 41 vCPU-minutes."]}}